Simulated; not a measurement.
{"formula": "GdCo9Si4", "space_group": "I4/mcm", "property": "Mössbauer parameters", "of": {"nucleus": "155Gd"}, "method": {"name": "r²SCAN", "program": "dft", "known_error": "In our tests its isomer shifts missed 17 measured ones by 0.02 mm/s on average, of a range of 0.7."}, "notes": ["The parameters are for atoms at rest. Velocities are for the γ ray of 86.5 keV. The coupling is eQVzz, for the ground level's tabulated quadrupole moment Q of +1270 mb (Stone, IAEA, INDC(NDS)-0833, 2021).", "The isomer shift is against a source in SmPd₃, from the density at the nucleus by a straight line that is fitted to the measured shifts of 17 sites. Thirteen of those sites are in closely related silicides, and none is in an oxide. In our tests on three metals, Vzz was 0.4 to 1.6 times the measured one.", "Spin–orbit coupling is left out, which can move the gradients at and beside Gd. In our tests it moved some heavy elements' by next to nothing, and Bi's in Bi₂Se₃ by over half.", "The gradients are those of the magnetic state, whose order, uneven filling of the orbitals or slight distortion can give a site a gradient or an asymmetry that the structure's symmetry forbids.", "The remaining notes are on the crystal's structure and ground state.", "r²SCAN puts the magnetic metals Cr, Fe and Co too low in energy beside many of their compounds, so one that has been made can seem unstable, most of all where that element is among its competing phases.", "r²SCAN can give a metal moments that are too large, or that the real one lacks, and can choose the wrong order."], "caution": "The crystal's structure or ground state is in some doubt; see the notes after the results.", "values": {"sites": {"Gd": {"isomer_shift_mm_per_s": 0.56, "quadrupole_coupling_mm_per_s": 2.37, "Vzz_1e21_V_per_m2": 5.38, "asymmetry": 0, "Vzz_axis": "along c"}}}, "structure": {"cell": {"a": 7.657, "c": 11.545}, "sites": [["Gd", "4a", 0, 0, 0.25], ["Co", "4d", 0, 0.5, 0], ["Co", "16k", 0.0682, 0.1961, 0], ["Co", "16l", 0.1291, 0.6291, 0.3196], ["Si", "16l", 0.1674, 0.6674, 0.1248]], "relaxed_in": "r²SCAN", "starting_structure": "a calculated one from the Materials Project"}, "ground_state": {"method": "r²SCAN", "program": "dft", "energy_above_hull_meV_per_atom": 5, "magnetic_order": "ferromagnetic", "kind_of_order_is_decided_in_this_method": false}, "notes_on_the_results": {"notes": ["No hyperfine field is given, since in our tests at Eu and Gd its contact part was 3 to 8 times the whole measured field.", "The remaining notes are on the crystal's structure and ground state.", "The magnetic order is undecided, since the lowest states are too close to rank with confidence."]}, "run_times": {"this_property": ["r²SCAN single point with electric field gradients, 2 runs (28 atoms, spin-polarised): 68 s (200 k-points) and 89 s (7×7×7 k-mesh) on 16 vCPUs."]}}